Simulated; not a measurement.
{"formula": "CdIn4P4Se", "space_group": "R3m", "property": "point defect", "of": {"defect": "Cd vacancy"}, "method": {"name": "r²SCAN+rVV10 supercell at one k-point, searched from several starting structures in PBEsol, corrected for its size, and set against HSE06's band edges", "program": "VASP 6.6.1, with our DFT code for the band edges and the permittivity, and pydefect 0.10.1 for the correction", "known_error": "This sort of defect wasn't checked systematically, but donors' levels deeper than 0.1 eV were 0.4 eV from measured ones on average, and anion vacancies' 0.6 eV, and localised holes were up to 0.8 eV too deep; formation energies were 0.5 eV off for Schottky and Frenkel pairs, nearly all in halides, and a like calculation of neutral oxygen vacancies was 0.8 eV off."}, "notes": ["Charges from +2 to −2 were calculated, in a supercell of 70 atoms whose images lie 11.1 Å apart. There, at one mean-value k-point, away from Γ, VASP relaxed 22 defect structures with PBEsol, and then, with r²SCAN+rVV10, the best at each charge that the defect held. A relaxation stops, often at its first step in the second functional, once it is predicted to gain under 4 meV more in the first or 8 meV in the second, and that gain is counted. One that runs out of steps may have up to 50 meV left. The size correction (after Kumagai and Oba) uses a static permittivity of 12.1 to 12.2 by axis.", "At a charge of 0 or above, the vacancy's holes can bond the anions around it in many ways. So further starting structures brought those anions together, or moved one towards the empty site. The most promising new structures, if any, were also relaxed in r²SCAN+rVV10, and count where it finds them clearly lower. A still lower one isn't ruled out.", "Only the nearest neighbours are listed, so longer bonds may be left out."], "caution": "Some of these results are doubtful; see the notes after them.", "values": {"host_band_gap_eV": 1.25, "stable_charges": [0, -1, -2], "further_charges_may_be_stable": true, "transition_levels": [{"charges": "0/-1", "above_valence_band_eV": null, "below_conduction_band_eV": null}, {"charges": "-1/-2", "above_valence_band_eV": 0.67, "below_conduction_band_eV": 0.58, "kind": "hole localised at the defect"}], "formation_energy_with_fermi_level_at_valence_band_top_eV": {"+2": 2.67, "0": null, "-1": 2.39, "-2": 3.06}, "formation_energy_with_fermi_level_in_mid_gap_eV": 1.76, "growth_for_these_energies": {"favours_the_defect": "most", "chemical_potentials_from_elements_at_0_K_eV": {"Cd": -0.74}, "in_equilibrium_with": ["the phases into which the crystal would decompose, in its place", "elemental P", "solid CdSe from the Materials Project", "solid InP from the Materials Project", "solid CdIn₂Se₄ from the Materials Project"]}, "opposite_growth": {"chemical_potentials_from_elements_at_0_K_eV": {"Cd": 0.0}, "in_equilibrium_with": ["the phases into which the crystal would decompose, in its place", "elemental Cd"], "adds_to_formation_energy_eV": 0.74}, "unpaired_electrons": {"-1": 1, "-2": 0}, "capture_of_a_carrier": {"charge_before": -1, "captures": "electron", "zero_phonon_line_eV": 0.58, "relaxation_energy_eV": 0.4, "mean_phonon_energy_meV": 16, "huang_rhys_factor": 25.7, "classical_barrier_to_nonradiative_capture_eV": 0.02, "emission_peak_if_radiative_eV": null, "emission_width_at_300_K_eV": null}}, "structure": {"cell": {"a": 4.178, "c": 51.618}, "sites": [["Cd", "3a", 0, 0, 0], ["In", "3a", 0, 0, 0.1957], ["In", "3a", 0, 0, 0.3977], ["In", "3a", 0, 0, 0.5945], ["In", "3a", 0, 0, 0.7967], ["P", "3a", 0, 0, 0.0484], ["P", "3a", 0, 0, 0.2455], ["P", "3a", 0, 0, 0.4475], ["P", "3a", 0, 0, 0.8464], ["Se", "3a", 0, 0, 0.645]], "relaxed_in": "r²SCAN+rVV10", "starting_structure": "a calculated one, made by putting other elements into a structure from the Materials Project or the Crystallography Open Database and relaxing it with the learned potential PET-OMat"}, "ground_state": {"method": "r²SCAN+rVV10", "program": "our DFT code", "energy_above_hull_meV_per_atom": 11, "magnetic_order": "none"}, "notes_on_the_results": {"notes": ["Aligned by the mean electrostatic potential, HSE06's valence-band top lies 0.22 eV below r²SCAN+rVV10's, and its conduction-band bottom 0.13 eV above r²SCAN+rVV10's, whose gap is 0.89 eV with the supercell's settings. Unless it is said below, a deep level stays put while those edges move, so its depth changes by that edge's shift.", "The level (0/−1) isn't given: a further hole may well be held like the one before it, but this method can't show how deeply. At the level (−1/−2) the hole is localised on a single P (one with 3 In neighbours). Its energy is taken from the orbital that it empties, in the distorted cell with that orbital filled, since r²SCAN would spread it out, and moves with the valence-band top from r²SCAN to HSE06. It isn't known whether the defect can turn positive.", "At a charge of −2, its nearest P (at first 2.50 Å away) moves about 0.3 Å inwards, and its 3 nearest Se (at first 2.66 Å away) move about 0.3 Å inwards. At a charge of −1 the defect has the localised hole. 58% of its orbital is on one P. The P's 3 bonds to In, of 2.52 Å, lengthen by 0.02 Å. The P moves 0.41 Å relative to those neighbours.", "At a charge of +2 it or the atoms near it can rearrange, but the best such structure that was found misses being stable by 0.34 eV where it comes nearest: one P atom nearby moves 2.7 Å, into the empty site, and then has 3 Se at 2.31 to 2.33 Å.", "These energies put the crystal 11 meV per atom above its competing phases of other formulas, which is within the functional's error, so it is taken as level with them, which narrows the chemical potentials' range or fixes them.", "At a charge of −1 the defect can capture an electron from the conduction-band bottom, which frees 0.58 eV. The atoms then move, by 4.6 amu^½ Å in mass-weighted distance, and give 0.40 eV to phonons, so the emission peaks at 0.18 eV. Of that relaxation, 0.03 eV is the correction for the cell's size, mostly for the ions' polarisation beyond it. The motion and its forces are only those within the cell. By the forces that set off that motion, the phonons' mean energy is 16 meV, and so the Huang–Rhys factor is 26. That makes the band 0.19 eV wide at half its height in the cold, and 0.34 eV at 300 K. The two states' parabolas cross 0.02 eV up, which is the classical barrier to capture without light. Any error in HSE06's gap passes into these energies. Stiff modes rule the phonons' mean energy, so the Huang–Rhys factor is a lower bound. By these energies so much of what the capture frees goes to phonons that it would hardly give light, so its peak and width are only for information. In our tests in GaN, this method's emission peaks were 0.15 to 0.9 eV too low.", "These further numbers aren't settled. A state at a charge of 0 isn't counted, since this method can't put a further, loosely held hole on the same footing as the trapped first one. If it is counted, then by r²SCAN+rVV10's own states, at +2, +1, 0, −1 and −2, without the trapped one, (0/−2) lies 0.32 eV above the valence-band top, and the metastable (0/−1) lies 0.42 eV above the valence-band top. A carrier in a wide orbital is counted from its band edge there, and moves with it from r²SCAN to HSE06. The energy of so spread a hole depends on the cell. At its one k-point, the perfect crystal's highest filled level lies 0.15 eV below the valence-band top.", "These numbers aren't settled, and are only for information. With the Fermi level at the valence-band top, the formation energy came out at 2.33 eV or less at a charge of 0. A bound isn't a run's energy, but that of the next charge with a weakly bound carrier added.", "The remaining notes are on the crystal's structure and ground state.", "At its size, the gap in r²SCAN+rVV10 is typically 20 to 40% too narrow, by our tests, and can be under half the real one."]}, "run_times": {"this_property": ["Our DFT code, r²SCAN single point, 2 runs (10 atoms): 10 s (49 k-points) and 15 s (196 k-points) on 4 vCPUs.", "Our DFT code, r²SCAN single point with band energies, 2 runs (10 atoms, 121 k-points): 14 s (bands at 3 k-points) and 24 s (bands at 72 k-points) on 4 vCPUs (AMD EPYC).", "Our DFT code, HSE06 single point with band energies (10 atoms, 100 k-points, bands at 1 k-point): 2.1 min on 16 vCPUs (AMD EPYC).", "Our DFT code, r²SCAN single point with band energies (10 atoms, 100 k-points, bands at 4 k-points): 13 s on 4 vCPUs (AMD EPYC).", "Our DFT code, r²SCAN DFPT Γ-point phonons, permittivity and Born charges with their ground state (10 atoms, 121 k-points, 484-point k-mesh for the density and further k-points of its own for the field's response): 2.1 min on 16 vCPUs (AMD EPYC).", "pydefect, finite-size charge corrections, 23 runs: 2 to 6 s each on 4 vCPUs (AMD EPYC), summing to 59 s.", "Its runs, timed or not, include those on the perfect crystal, and any on an element, but not those behind its hull of competing phases."]}}